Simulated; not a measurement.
{"formula": "Cs2LiVF6", "space_group": "C2/m", "property": "magnetocrystalline anisotropy and orbital moments", "method": {"name": "r²SCAN with spin–orbit coupling, in the projected form, by second variation", "program": "dft", "known_error": "Our tests hardly cover such a crystal, and so don't give its error. r²SCAN has no unique form for spins that can tilt. On 60 random magnets with small cells, in the DFT code but with older PAW data and coarser k-meshes, the spin–orbit part in its multicollinear form, which we trust less, differed from the projected form's by a median of 21%, and had the other sign for 6. In the projected form, second variation came within 10% of self-consistent runs for 56 of the 58 of those that had both."}, "notes": ["These values belong to the calculated collinear order, which may well not be the real one, and another order would have others.", "The remaining notes are on the crystal's structure and ground state.", "In our tests on five chlorides and bromides, the gap in r²SCAN with a U was up to 1.5 eV too narrow. We have tested no fluoride, whose gap may be several eV too narrow.", "r²SCAN+U can choose the wrong magnetic order, or give one to a crystal that really has none.", "With a U, an order of the d orbitals can distort a crystal far more than it really does."], "caution": "Some of these results are doubtful; see the notes after them.", "values": {"anisotropy_constant_MJ_per_m3": 0.028, "anisotropy_energy_meV_per_magnetic_atom": 0.03, "easy_axis": "[−0.01 0 1]", "hard_axis": "[1 0 0.07]", "direction_is_clear_of_the_known_error": false, "spin_magnetisation_T": 0.14, "orbital_moments_μB": {"spins along [−0.01 0 1]": {"V": -0.04}, "spins along b": {"V": -0.035}}}, "structure": {"cell": {"a": 10.875, "b": 6.216, "c": 5.099, "beta": 90.23}, "sites": [["Cs", "4i", 0.333, 0, 0.2241], ["Li", "2a", 0, 0, 0], ["V", "2c", 0, 0, 0.5], ["F", "4i", 0.1399, 0, 0.745], ["F", "8j", 0.0704, 0.2118, 0.2672]], "relaxed_in": "r²SCAN+U (U = 1 eV on V)", "starting_structure": "a calculated one, made by putting other elements into a structure from the Materials Project or the Crystallography Open Database and relaxing it with the learned potential PET-OMat"}, "ground_state": {"method": "r²SCAN+U", "program": "dft", "energy_above_hull_meV_per_atom": 14, "magnetic_order": "ferromagnetic", "kind_of_order_is_decided_in_this_method": false}, "notes_on_the_results": {"notes": ["These values may be far off, even in sign, since it is an insulator whose V has 2 of one spin's d orbitals, and none of the other's, over 80% full.", "Spin–orbit coupling is added to the collinear state by second variation. In r²SCAN the spin moments within atomic spheres are V 1.51 μB. This calculation leaves out the U, so its moments and gap differ from the ground state's. Without spin–orbit coupling, and on a rough k-mesh, the gap is about 1.1 eV.", "The easiest direction comes out as [−0.01 0 1]. Spins along b cost 0.0302 meV per magnetic atom more, and along [1 0 0.07], the hardest, 0.1659. The barrier between the first two is K = 0.0281 MJ/m³. K is less than semilocal functionals usually miss by in an insulator, so which direction is easier isn't settled.", "In meV per magnetic atom, the energy along b less that along [−0.01 0 1] is made of +0.0264 from spin–orbit coupling in second variation and +0.0038 from the dipolar fields between the atoms (without a sample's shape). Half the change in each element's spin–orbit energy is Cs −0.0009, Li +0.0000, V +0.0256, F +0.0018. That splits what two elements cause together equally between them, and would add up to the first part if second order were exact.", "Orbital moments are means over a site's atoms, projected on orthogonalised (Löwdin) atomic orbitals, in second variation, and positive where parallel to the atom's spin.", "The anisotropy field 2|K|/M would be 0.52 T and the hardness 1.39, but no field, magnetic hardness or energy product is given as a value, since K's sign isn't settled.", "The dipolar part is summed over the spin density of the run without spin–orbit coupling. It leaves out each atom's field on itself, taking an atom to be all the points that lie nearest to it. With touching spheres as the atoms, it would be +0.0017 meV per magnetic atom, in place of +0.0038.", "In its projected form, r²SCAN sees the spin density only along the direction that is being tested, so a tilt of the spins away from that direction has no exchange field.", "The finest k-mesh has 400 points, with a smearing of 0.05 eV. The directions are compared by their free energies at that smearing. The PAW data and the cutoff, of 627 eV, are the defaults of the DFT code.", "The anisotropy is for 0 K, and includes the dipolar energy. We haven't tested the orbital moments against measurements. The anisotropy belongs to the distorted crystal, and can be quite different in space group P-3m1, with which the relaxation began.", "The remaining notes are on the crystal's structure and ground state.", "The crystal's structure is within 0.1 Å of space group P-3m1.", "The crystal's relaxation began in space group P-3m1 with 10 atoms in the primitive cell, and didn't keep that symmetry.", "The magnetic order is undecided, since the lowest states are too close to rank with confidence.", "The gap depends on the order: in r²SCAN+U and on the same k-points, another state, with opposed spins and no net moment, has a gap that is 0.08 eV wider."]}, "run_times": {"this_property": ["r²SCAN single point (10 atoms, 50 k-points, spin-polarised): 14 s on 4 vCPUs (Intel Xeon).", "NumPy and SciPy, dipolar sum over the spin density: 6 s on 4 vCPUs (Intel Xeon).", "r²SCAN single point with force-theorem magnetic anisotropy, continued from the converged state, 2 runs (10 atoms, 50 k-points, spin-polarised): 29 s and 96 s (400-point k-mesh for the non-self-consistent bands) on 4 vCPUs (Intel Xeon).", "Together these used 9.7 vCPU-minutes."]}}